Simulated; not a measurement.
{"formula": "CaSi2O5", "space_group": "P-1", "property": "point defect", "of": {"defect": "La on Ca's site", "site": ["Ca", "2i", 0.113, 0.5291, 0.2134]}, "method": {"name": "r²SCAN supercell at one k-point, searched from several starting structures in PBEsol, corrected for its size, and set against HSE06's band edges", "program": "VASP 6.6.1, with our DFT code for the band edges and the permittivity, and pydefect 0.10.1 for the correction"}, "notes": ["Charges from +1 to −1 were calculated, in a supercell of 128 atoms whose images lie 10.4 Å apart. There, at one mean-value k-point, away from Γ, VASP relaxed twelve defect structures with PBEsol, and then, with r²SCAN, the best at each charge that the defect held. A relaxation stops, often at its first step in the second functional, once it is predicted to gain under 4 meV more in the first or 8 meV in the second, and that gain is counted. One that runs out of steps may have up to 50 meV left. The size correction (after Kumagai and Oba) uses a static permittivity of 8.5 to 10.2 by axis. Of two sites it is on the one that is lowest at a charge of +1, by 0.11 eV in PBEsol. Its other charges were started only there, and on another site its levels may differ.", "The remaining notes are on the crystal's structure and ground state.", "The measured crystal that matches it was made under high pressure, and may be only metastable at normal pressure.", "The gap in r²SCAN is typically 20 to 30% too narrow, by our tests."], "caution": "Some of these results are doubtful; see the notes after them.", "structure": {"cell": {"a": 6.52, "b": 7.243, "c": 7.55, "alpha": 69.52, "beta": 81.62, "gamma": 84.79}, "sites": [["Ca", "2i", 0.113, 0.5291, 0.2134], ["Ca", "2i", 0.318, 0.9587, 0.3202], ["Si", "1a", 0, 0, 0], ["Si", "1h", 0.5, 0.5, 0.5], ["Si", "2i", 0.1581, 0.1841, 0.5785], ["Si", "2i", 0.3, 0.7468, 0.778], ["Si", "2i", 0.3739, 0.3015, 0.93], ["O", "2i", 0.025, 0.8477, 0.2417], ["O", "2i", 0.0696, 0.199, 0.387], ["O", "2i", 0.1204, 0.8054, 0.9339], ["O", "2i", 0.2167, 0.496, 0.9002], ["O", "2i", 0.2496, 0.3998, 0.5386], ["O", "2i", 0.2537, 0.1002, 0.9853], ["O", "2i", 0.3263, 0.9985, 0.6338], ["O", "2i", 0.3846, 0.6893, 0.5809], ["O", "2i", 0.4499, 0.6573, 0.2554], ["O", "2i", 0.4779, 0.2761, 0.1231]], "relaxed_in": "r²SCAN", "starting_structure": "a measured one from the Crystallography Open Database"}, "values": {"host_band_gap_eV": 6.94, "stable_charges": [1, 0], "further_charges_may_be_stable": true, "transition_levels": [{"charges": "+1/0", "above_valence_band_eV": null, "below_conduction_band_eV": null}], "formation_energy_with_fermi_level_at_valence_band_top_eV": {"+1": -3.54, "0": null}, "formation_energy_with_fermi_level_in_mid_gap_eV": -0.07, "growth_for_these_energies": {"favours_the_defect": "most", "chemical_potentials_from_elements_at_0_K_eV": {"La": -3.33, "Ca": -2.79}, "in_equilibrium_with": ["the phases into which the crystal would decompose, in its place", "elemental Si", "solid SiO₂ from the Materials Project", "solid CaSiO₃ from the Materials Project", "solid La₂Si₂O₇ from the Materials Project"]}, "unpaired_electrons": {"+1": 0, "0": 1}}, "ground_state": {"method": "r²SCAN", "program": "our DFT code", "energy_above_hull_meV_per_atom": 62, "magnetic_order": "none"}, "notes_on_the_results": {"notes": ["Aligned by the mean electrostatic potential, HSE06's valence-band top lies 0.86 eV below r²SCAN's, and its conduction-band bottom 0.22 eV above r²SCAN's, whose gap is 5.85 eV with the supercell's settings. Unless it is said below, a deep level stays put while those edges move, so its depth changes by that edge's shift.", "The charges' crossing (+1/−1) lies 5.91 eV above the valence-band top.", "At a charge of +1, it has 8 O at 2.34 to 2.85 Å, where Ca had 8 O at 2.31 to 2.92 Å. At a charge of −1, it has 7 O at 2.25 to 2.74 Å, where Ca had 7 O at 2.31 to 2.56 Å, and lies 0.3 Å off the site, and one O atom has moved 1.1 Å off its site. At a charge of 0 the defect has the localised electron. 99% of its orbital is on one La. The La's 9 bonds to O, of 2.34 to 2.92 Å, lengthen by between 0.03 and 0.12 Å.", "These energies put the crystal 62 meV per atom above its competing phases of other formulas, so it is taken as level with them, which narrows the chemical potentials' range or fixes them.", "The following capture's numbers are only for information, and aren't settled, since the energy of one of its two charges isn't. At a charge of 0 the defect can capture a hole from the valence-band top, which frees 5.13 eV. The atoms then move, by 1.6 amu^½ Å in mass-weighted distance, and give 1.01 eV to phonons, so the emission peaks at 4.12 eV. Of that relaxation, 0.39 eV is the correction for the cell's size, mostly for the ions' polarisation beyond it. The motion and its forces are only those within the cell. By the forces that set off that motion, the phonons' mean energy is 78 meV, and so the Huang–Rhys factor is 13. That makes the band 0.66 eV wide at half its height in the cold, and 0.69 eV at 300 K. The two states' parabolas cross 4.2 eV up, which is the classical barrier to capture without light. Any error in HSE06's gap passes into these energies.", "Where La has a partly filled d or f shell, its levels are less sure, since r²SCAN misplaces such a shell. At a charge of −1 the extra electrons spread widely from each of the search's usual starting structures that settled in PBEsol, whose conduction band lies too low. So four distorted starting structures were relaxed again at a k-point where that band lies 0.72 eV higher. The lowest structure that kept those electrons localised was relaxed in r²SCAN at the usual k-point, and kept them there too.", "At a charge of 0 the electron settles on La, whose empty 4f levels r²SCAN puts too low, so that charge's energy and levels aren't settled. Whether a charge more negative than 0 is stable isn't known, since that turns on an energy that this method can't give.", "These numbers aren't settled, and are only for information. With the Fermi level at the valence-band top, the formation energy came out at 1.59 eV at a charge of 0 and 8.28 eV at −1. A localised carrier's energy is from an orbital of the distorted cell without it, and moves with its band edge from r²SCAN to HSE06. Counted from the valence-band top, the runs put the level (+1/0) at 5.13 eV and the level (0/−1) at 6.69 eV.", "O₂ is taken as no richer than at 1000 K and 1 bar, and all else is at 0 K. With the Fermi level less than 3.54 eV above the valence-band top its energy is below zero, so it would form until it had pushed the Fermi level back. No growth is in equilibrium with so unstable a crystal. Its own atoms' chemical potentials are on average 0.06 eV higher than those that are used, and one element's may be many times that, which would shift the formation energies, but not the levels.", "Only the nearest neighbours are listed, so longer bonds may be left out. HSE06 often makes so wide a gap too narrow, by a few tenths of an eV or, in the widest, by over 2 eV, so levels may lie further from one edge or both than is given, and one just inside the true gap may be missed. The edges' error also passes into the formation energies of charged states, and of those with a shallow or localised carrier.", "Another form of this crystal is 1 meV per atom lower, so this one may be unstable to a distortion that this supercell can't hold."], "on_the_method": {"known_error": "Twenty donors' levels were 0.15 eV from measured ones on average, but the seven deeper than 0.1 eV were 0.4 off and the worst 1.4; formation energies were 0.5 eV off for Schottky and Frenkel pairs, nearly all in halides, and a like calculation of neutral oxygen vacancies was 0.8 eV off."}}, "run_times": {"this_property": ["Our DFT code, r²SCAN single point (32 atoms, 36 k-points): 7 s on 16 vCPUs (AMD EPYC).", "Our DFT code, HSE06 single point with band energies (32 atoms, 18 k-points, bands at 2 k-points): 1.8 min on 16 vCPUs (AMD EPYC).", "Our DFT code, r²SCAN single point with band energies (32 atoms, 60 k-points, bands at 4 k-points): 11 s on 16 vCPUs (AMD EPYC).", "Our DFT code, r²SCAN DFPT Γ-point phonons, permittivity and Born charges with their ground state (32 atoms, 36 k-points, further k-points of its own for the field's response): 86 s on 16 vCPUs (AMD EPYC).", "pydefect, finite-size charge corrections, 18 runs: 2 to 4 s each on 4 vCPUs (AMD EPYC), summing to 50 s.", "Its runs, timed or not, include those on the perfect crystal, and any on an element, but not those behind its hull of competing phases."]}}